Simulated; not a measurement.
{"formula": "Ac(SeO4)Cl", "space_group": "C2/m", "property": "Bader charges", "method": {"name": "r²SCAN, with Bader's analysis of the density", "program": "our DFT code", "known_error": "In our tests on over 100 crystals, our DFT code's and VASP's mean charges of an element differed by 0.01 e in the median, and by about 0.3 e at most, in perchlorates, where our DFT code's match a calculation with all the electrons."}, "notes": ["Sites are numbered by element in the order of the structure's list, and are given only where an element's atoms differ by 0.05 e or more.", "A Bader charge is not an oxidation state: in a salt it's usually smaller, and in an alloy it also counts how the atoms share the space.", "Our own script averages the atoms' charges, and gives any maximum of the density on a bond between two like atoms of a non-metal or metalloid to those atoms.", "The values leave out spin–orbit coupling.", "The remaining notes are on the crystal's structure and ground state.", "The gap in r²SCAN is typically 20 to 30% too narrow, by our tests."], "values": {"mean_charges_e": {"Ac": 2.42, "Se": 3.04, "Cl": -0.76, "O": -1.18}, "charges_of_unlike_sites_e": {"O1": -1.15, "O2": -1.15, "O3": -1.2}, "mean_basin_volumes_Å3": {"Ac": 22.2, "Se": 8.3, "Cl": 33.2, "O": 17.2}}, "structure": {"cell": {"a": 10.514, "b": 7.601, "c": 7.052, "beta": 103.82}, "sites": [["Ac", "4i", 0.2271, 0, 0.1467], ["Se", "4i", 0.3653, 0, 0.7416], ["Cl", "4i", 0.0294, 0, 0.7661], ["O", "4i", 0.2857, 0, 0.5139], ["O", "4i", 0.4777, 0, 0.237], ["O", "8j", 0.1799, 0.3305, 0.1404]], "relaxed_in": "r²SCAN", "starting_structure": "a calculated one from the Alexandria database"}, "ground_state": {"method": "r²SCAN", "program": "our DFT code", "energy_above_hull_meV_per_atom": 4, "magnetic_order": "none"}, "notes_on_the_results": {"notes": ["The basins leave out 3% of the cell, where the density is under 0.001 electrons per bohr³."]}, "run_times": {"this_property": ["Our DFT code, r²SCAN single point with Bader charges (14 atoms, 144 k-points): 48 s on 4 vCPUs (Intel Xeon)."]}}